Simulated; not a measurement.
{"formula": "Cs2Ag2ZrTe4", "space_group": "C222", "property": "lattice thermal conductivity", "of": {"temperature_K": 600}, "method": {"name": "the phonons' Boltzmann equation with three-phonon, four-phonon and isotope scattering, and wave-like tunnelling between branches, on forces from r²SCAN+rVV10", "program": "The DFT code, phono3py 4.13 and FourPhonon 1.3, with our own scripts for the force constants", "known_error": "In our tests near 300 K, some in PBEsol, crystals that were too anharmonic for this method or had imaginary modes came out at 0.3 to 4 times the measured value."}, "notes": ["An element's sites are numbered in the order in which the structure lists them.", "Wavevectors q are in the reciprocal axes of the conventional cell.", "The values leave out spin–orbit coupling.", "The remaining notes are on the crystal's structure and ground state.", "r²SCAN+rVV10 puts Cu's and Ag's filled d levels too high, so such a compound's gap is typically 0.6 to 1.1 eV too narrow, and can close."], "caution": "Some of these results are doubtful; see the notes after them.", "values": {"conductivity_W_per_m_K": null}, "structure": {"cell": {"a": 6.547, "b": 15.207, "c": 6.543}, "sites": [["Cs", "4k", 0.25, 0.25, 0.2601], ["Ag", "2a", 0, 0, 0], ["Ag", "2c", 0.5, 0, 0.5], ["Zr", "2b", 0, 0.5, 0], ["Te", "8l", 0.2429, 0.3943, 0.7582]], "relaxed_in": "r²SCAN+rVV10", "starting_structure": "a measured one from the Crystallography Open Database"}, "ground_state": {"method": "r²SCAN+rVV10", "program": "dft", "energy_above_hull_meV_per_atom": 0, "magnetic_order": "none"}, "notes_on_the_results": {"notes": ["The conductivity isn't settled, since in displacements as large as thermal motion's at 600 K the cubic forces are 31.0% of the harmonic ones, and we trust force constants of the lattice at rest only up to 30%. The fitted force constants give no imaginary phonon.", "Its phonons' widths are on average 8.0% of their frequencies, where we trust this perturbation theory only up to 8%. Without four-phonon scattering, whose calculated rates are unsure once they are so high, the mean width would be 3.5%. The solution itself came to 0.36 W/(m K), as a mean over directions. That and the figures below may be far off, and count as no values. In our tests, crystals that were too anharmonic mostly came out at 0.4 to 0.9 times their measured conductivities, but CuI at 4 times. The force constants were fitted to the forces in 158 randomly displaced supercells, with Born charges found by perturbation theory with r²SCAN.", "By direction, the solution came to 0.39 W/(m K) along a, 0.30 along b and 0.39 along c.", "The heat capacity is 1.14 MJ/(m³ K). In displacements as large as classical thermal motion's, the cubic forces are 31% of the harmonic ones. The strongest bonds set that figure, which says little of a loosely held atom. Over all the modes, most of which carry little heat, the phonons' widths are on average 8.0% of their frequencies, and would be 3.5% without four-phonon scattering. Four-phonon collisions make 22% of the scattering of those that carry the heat.", "Half of the heat is carried by phonons below 23 cm⁻¹, and nine tenths below 49, in a spectrum that reaches 237 and whose widest gap runs from 161 to 227. Half is carried by free paths of over 10 nm, in modes that hold 0.86% of the heat capacity. Half is carried by phonons that are faster than 1.3 km/s, and half by those that live longer than 6.5 ps. These medians follow whichever modes still carry the heat, so more scattering can raise them.", "By frequency, in steps of 10 cm⁻¹ from zero, the shares of the heat are 11, 30, 33, 12, 4, 3 and 3%, with 4% above 70. By branch, counted from the lowest at each wavevector, the first 6 carry 34, 20, 29, 2, 1 and 2%, and the other 21 together 11%.", "These are the 8 modes with the largest shares of the heat on this mesh of 1,210 wavevectors, each with its number of equivalent wavevectors, its frequency, speed and lifetime, and their joint share: branch 3 at q = (0, 1/5, 0), ×2, 10 cm⁻¹, 2.3 km/s, 41 ps, 3.0%; branch 3 at q = (1/11, 0, 1/11), ×4, 17 cm⁻¹, 2.5 km/s, 18 ps, 2.8%; branch 3 at q = (0, 0, 1/11), ×2, 13 cm⁻¹, 2.8 km/s, 22 ps, 2.6%; branch 1 at q = (0, 0, 1/11), ×2, 6 cm⁻¹, 1.4 km/s, 91 ps, 2.4%; branch 3 at q = (1/11, 1/5, 1/11), ×8, 21 cm⁻¹, 2.5 km/s, 7.5 ps, 2.0%; branch 1 at q = (0, 1/5, 1/11), ×4, 9 cm⁻¹, 1.3 km/s, 43 ps, 1.9%; branch 1 at q = (1/11, 0, 0), ×2, 7 cm⁻¹, 1.4 km/s, 63 ps, 1.9%; branch 3 at q = (1/11, 0, 0), ×2, 13 cm⁻¹, 2.8 km/s, 15 ps, 1.8%. The modes nearest Γ also stand for the longer waves that the mesh misses, so their shares, and those of the lowest frequencies, depend on the mesh. The four-phonon rates are sampled at random, so the lifetime and share of a mode that is scattered mostly that way can be far off.", "It would be 27% higher without four-phonon scattering, the same with one isotope of each element, and the same by relaxation times. Tunnelling between modes gives 24% of it, or 0.09 W/(m K), which is left out of the shares of the heat above. Our own correction for the longest sound waves, which phono3py's mesh samples poorly, gives 9% of the conductivity. In grains of 100 nm, whose walls scatter every phonon, it is 0.31 W/(m K), or 86% as much. That includes 0.09 W/(m K) of tunnelling, which was calculated again with the walls' scattering added to the modes' widths. Of the heat in those grains, tunnelling aside, half is carried below 25 cm⁻¹ and nine tenths below 54, and the lowest three branches carry 81%. With tunnelling, the conductivity within such a grain is 0.35 W/(m K) along a, 0.26 along b and 0.34 along c. Tunnelling isn't calculated again for the mean values without four-phonon scattering and with one isotope of each element, but is held at 0.09 W/(m K).", "By the fitted force constants, the lowest optical mode at Γ is 39 cm⁻¹, with 46% of its kinetic energy on Ag (26% on Ag1 and 19% on Ag2), 32% on Te and 23% on Cs; and the lowest mode of the waves that double the cell, at q = (0, 0, 1/2), is 23 cm⁻¹, moving the atoms mostly along a, with 55% of its kinetic energy on Te and 28% on Cs. Under 40 cm⁻¹ the fit can be off by tens of cm⁻¹, and can hide a weak instability. A mode can be low because its atoms are heavy, so these shares needn't show which atom is held most loosely.", "At 600 K its phonons are strongly damped. Heat then also shifts their frequencies, which is left out, and can change the value by a third or more.", "A separate calculation of its harmonic spectrum, by frozen waves, found no imaginary mode at its own wavevectors."]}, "run_times": {"this_property": ["Drawing of randomly displaced supercells: 2 s on 4 vCPUs (Intel Xeon).", "r²SCAN+rVV10 single point, 150 runs: from 8 s (36 atoms, 4 k-points) to 37 s (45 atoms, 12 k-points) on 16 vCPUs, summing to 40 min.", "r²SCAN+rVV10 single point, 12 runs (27 atoms, 6 k-points): 21 to 28 s each on 4 vCPUs (AMD EPYC), summing to 4.8 min.", "r²SCAN DFPT permittivity and Born charges with their ground state (9 atoms, 48 k-points, further k-points of its own for the field's response): 34 s on 16 vCPUs (AMD EPYC).", "phono3py and FourPhonon, phonon Boltzmann transport with three-phonon scattering and randomly sampled four-phonon processes, after a fit of force constants to given forces (9 atoms, 1,210 three-phonon q-points): 3.9 min on 16 vCPUs (AMD EPYC).", "Together these used 12 vCPU-hours."]}}